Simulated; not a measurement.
{"formula": "C6H4Ag2N2O5", "space_group": "P2_1/c", "property": "point defect", "of": {"defect": "H vacancy", "site": ["H", "4e", 0.1632, 0.5072, 0.372]}, "method": {"name": "r²SCAN+rVV10 supercell at one k-point, searched from several starting structures in PBEsol, corrected for its size, and set against HSE06's band edges", "program": "VASP 6.6.1, with our DFT code for the band edges and the permittivity, our DFT code for the search for higher spins, and pydefect 0.10.1 for the correction"}, "notes": ["The remaining notes are on the crystal's structure and ground state.", "r²SCAN+rVV10 puts Cu's and Ag's filled d levels too high, so such a compound's gap is typically 0.6 to 1.1 eV too narrow, and can close."], "caution": "Some of these results are doubtful; see the notes after them.", "values": {"host_band_gap_eV": 2.9, "stable_charges": null, "transition_levels": [{"charges": "+1/0", "above_valence_band_eV": null, "below_conduction_band_eV": null}, {"charges": "0/-1", "above_valence_band_eV": null, "below_conduction_band_eV": null}], "formation_energy_with_fermi_level_at_valence_band_top_eV": {"+1": null, "0": 1.39, "-1": 2.97}, "formation_energy_with_fermi_level_in_mid_gap_eV": 1.39, "growth_for_these_energies": {"chemical_potentials_from_elements_at_0_K_eV": {"H": -0.66}, "in_equilibrium_with": ["the phases into which the crystal would decompose, in its place", "elemental C", "solid CO₂ from the Materials Project", "solid C₃H₃O₃N₃ from the Materials Project", "solid NH₄HCO₃ from the Materials Project"]}, "unpaired_electrons": {"+1": null, "0": 1, "-1": 0}}, "structure": {"cell": {"a": 7.328, "b": 15.986, "c": 7.134, "beta": 113.2}, "sites": [["Ag", "4e", 0.0212, 0.1107, 0.4673], ["Ag", "4e", 0.2587, 0.604, 0.8402], ["C", "4e", 0.0412, 0.1891, 0.9873], ["C", "4e", 0.2276, 0.2194, 0.1588], ["C", "4e", 0.352, 0.0697, 0.2712], ["C", "4e", 0.3712, 0.1639, 0.285], ["C", "4e", 0.4225, 0.1697, 0.8276], ["C", "4e", 0.4347, 0.7247, 0.5473], ["O", "4e", 0.0121, 0.1112, 0.9759], ["O", "4e", 0.0681, 0.7423, 0.6337], ["O", "4e", 0.1827, 0.5153, 0.2465], ["O", "4e", 0.2732, 0.0374, 0.3819], ["O", "4e", 0.424, 0.0315, 0.1638], ["N", "4e", 0.255, 0.1981, 0.6834], ["N", "4e", 0.4616, 0.6927, 0.068], ["H", "4e", 0.1632, 0.5072, 0.372], ["H", "4e", 0.3259, 0.5241, 0.2868], ["H", "4e", 0.2993, 0.7031, 0.4263], ["H", "4e", 0.442, 0.1026, 0.8461]], "relaxed_in": "r²SCAN+rVV10", "starting_structure": "a measured one from the Crystallography Open Database"}, "ground_state": {"method": "r²SCAN+rVV10", "program": "our DFT code", "energy_above_hull_meV_per_atom": 235, "magnetic_order": "none"}, "notes_on_the_results": {"notes": ["Charges from +3 to −1 were calculated, in a supercell of 228 atoms whose images lie 12.1 Å apart. There, at one mean-value k-point, away from Γ, VASP relaxed eleven defect structures with PBEsol, and then, with r²SCAN+rVV10, the best at each charge that the defect held. A relaxation stops, often at its first step in the second functional, once it is predicted to gain under 4 meV more in the first or 8 meV in the second, and that gain is counted. One that runs out of steps may have up to 50 meV left. The size correction (after Kumagai and Oba) uses a static permittivity taken as 5.9 to 6.5 by axis. In our DFT code's perturbation theory with r²SCAN a polar vibration is too near zero in frequency to fix the permittivity, and that vibration is taken as real and very soft. Of the two sites on which it settled, it is on the one that is lowest at a charge of +1, by 0.81 eV in PBEsol. Its other charges were started only there, and on another site its levels may differ. Of the four sites that H has, only three were calculated.", "Aligned by the mean electrostatic potential, HSE06's valence-band top lies 0.83 eV below r²SCAN+rVV10's, and its conduction-band bottom 0.46 eV above r²SCAN+rVV10's, whose gap is 1.61 eV with the supercell's settings. Unless it is said below, a deep level stays put while those edges move, so its depth changes by that edge's shift.", "At a charge of +1, its nearest O (at first 0.97 Å away) moves about 0.5 Å outwards. At a charge of 0, with one unpaired electron and 57% of the atoms' spin on one Ag and one O, its nearest O (at first 0.97 Å away) moves about 0.45 Å outwards. At a charge of −1, its nearest O (at first 0.97 Å away) moves about 0.25 Å outwards.", "By these energies the crystal can't form from H₂, N₂ and O₂ at 1000 K and 1 bar (−0.71 eV for H, −1.03 eV for N and −1.10 eV for O), so, of the growths that its competing phases allow, the one that needs the least of those gases is taken, whether or not it is the best. These energies put the crystal 235 meV per atom above its competing phases of other formulas, so it is taken as level with them, which narrows the chemical potentials' range or fixes them.", "Where a closed shell's last filled and first empty orbitals lay close in energy and were at least partly localised, our DFT code relaxed it in r²SCAN+rVV10 both without spin and as a triplet. For the charge of +1, where they lay 0.03 eV apart, the triplet puts a hole into the valence band, and so isn't counted as a state of the defect; its total energy is 0.10 eV lower than the closed shell's. With the true, wider gap the defect might hold such a triplet, so the spin at +1 is unsure in r²SCAN+rVV10. For the charge of −1, where they lay 0.90 eV apart, the triplet lies 1.41 eV higher than the closed shell once the spread carriers have moved with the band edges (0.95 eV higher before). No state with opposed spins and no net moment was sought.", "The following capture's numbers are only for information, and aren't settled, since its level isn't. At a charge of −1 the defect can capture a hole from the valence-band top, which frees 1.57 eV. The energy that the atoms then give to phonons is uncertain, since before they move the captured carrier may lie partly in a band, so it isn't given, and nor is what follows from it. Any error in HSE06's gap passes into these energies. The hole is taken from its band's edge, though by this method it first traps itself in this crystal, by 0.75 eV, which would lower the zero-phonon line by as much.", "It didn't settle on every site, so a lower one may have been missed.", "This method gives each carrier all of its band edge's move from r²SCAN to HSE06, or none of it, though a carrier may really take a part. Carriers that several atoms near the defect share are given none, which may leave the calculated state too low at a charge of +1 and 0. So the energy at a charge of +1 turns on that, and isn't settled. That leaves the list of stable charges and the levels (+1/0) and (0/−1) unsettled.", "These numbers aren't settled, and are only for information. The charges that came out stable are +1, 0 and −1. With the Fermi level at the valence-band top, the formation energy came out at 0.82 eV at a charge of +1. Counted from the valence-band top, the runs put the level (+1/0) at 0.57 eV and the level (0/−1) at 1.57 eV.", "No growth is in equilibrium with so unstable a crystal. Its own atoms' chemical potentials are on average 0.24 eV higher than those that are used, and one element's may be many times that, which would shift the formation energies, but not the levels.", "By this method, the last hole at a charge of +1 is bound hardly more deeply, if at all, than one that traps itself in the perfect crystal, which gains 0.75 eV with its self-interaction avoided. So it may belong or pass to the host, and that charge may not be stable. HSE06 often makes so wide a gap too narrow, by a few tenths of an eV or, in the widest, by over 2 eV, so levels may lie further from one edge or both than is given, and one just inside the true gap may be missed. The edges' error also passes into the formation energies of charged states, and of those with a shallow or localised carrier.", "The remaining notes are on the crystal's structure and ground state.", "Its volume ends 7% smaller than in the measured structure from which it began."], "on_the_method": {"known_error": "This sort of defect wasn't checked systematically, but donors' levels deeper than 0.1 eV were 0.4 eV from measured ones on average, and anion vacancies' 0.6 eV; formation energies were 0.5 eV off for Schottky and Frenkel pairs, nearly all in halides, and a like calculation of neutral oxygen vacancies was 0.8 eV off."}}, "run_times": {"this_property": ["Our DFT code, r²SCAN single point, 2 runs (76 atoms): 12 s (16 k-points) and 37 s (60 k-points) on 16 vCPUs (AMD EPYC).", "Our DFT code, r²SCAN single point with band energies, 3 runs (76 atoms): from 24 s (24 k-points, bands at 4 k-points) to 32 s (16 k-points, bands at 49 k-points) on 16 vCPUs (AMD EPYC), summing to 81 s.", "Our DFT code, HSE06 single point with band energies (76 atoms, 12 k-points, bands at 2 k-points): 6.3 min on 32 vCPUs (AMD EPYC).", "Our DFT code, r²SCAN DFPT Γ-point phonons, permittivity and Born charges with their ground state (76 atoms, 20 k-points, further k-points of its own for the field's response): 24 min on 16 vCPUs (AMD EPYC).", "Our DFT code, r²SCAN DFPT Γ-point phonons with their ground state (76 atoms, 84 k-points): 37 min on 16 vCPUs (Intel Xeon).", "pydefect, finite-size charge corrections, 13 runs: 2 to 5 s each on 4 vCPUs, summing to 41 s.", "Our DFT code, r²SCAN+rVV10 relaxation of a supercell's atoms, to compare its spins, 2 runs (227 atoms, 1 k-point, 4 steps): 9.8 to 13 min each on 4 vCPUs (Intel Xeon).", "Our DFT code, r²SCAN+rVV10 relaxation of a supercell's atoms, to compare its spins, 2 runs (227 atoms, 1 k-point, spin-polarised): 10 min (10 steps) and 11 min (6 steps) on 16 vCPUs (Intel Xeon).", "Its runs, timed or not, include those on the perfect crystal, and any on an element, but not those behind its hull of competing phases."]}}